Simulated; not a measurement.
{"formula": "MgIrZn4", "space_group": "P6/mmm", "property": "optical response and colour of a metal", "method": {"name": "r²SCAN", "program": "dft", "known_error": "In our tests on 21 metals, its reflectance near 633 nm missed the measured one by 4 percentage points in the median, but by 19 to 28 in copper, TiN and AuAl₂, and in an earlier test by 38 in VN."}, "notes": ["The spectrum is that of independent particles, without local fields or spin–orbit coupling. The free electrons' damping isn't calculated, but taken as 0.1 eV. The transitions between bands are smeared by 0.1 eV, and their lifetimes, which would smooth peaks and dips, are left out.", "A reflectance is a flat surface's at normal incidence, and the colour is that of its mirror reflection in daylight. They and ε are means over polarisations. The film is free-standing and has that mean ε, and the sunlight is AM1.5G. The sphere is far smaller than the wavelength, and a value for a range is a mean over photon energy. The dip is the lowest clear local minimum from 390 to 750 nm, and its place is only rough.", "The lowest plasmon is taken as the first energy at which ε₁ rises through zero with an ε₂ under 2, or under 5 if that zero is sharp. The strongest peak of energy loss can lie far higher. Over 8 eV ε₁ often grazes zero, so the plasmon can be many eV wide, and another zero could have counted. Its energy hasn't been tested against measurement."], "values": {"unscreened_plasma_energy_of_free_electrons_eV": 6.02, "least_unscreened_plasma_energy_over_polarisations_eV": 4.82, "polarisation_of_plasmon_and_onset": "across c", "lowest_plasmon_eV": 14.68, "interband_onset_eV": null, "reflectance_percent": {"450 nm": 52, "550 nm": 57, "633 nm": 65, "650 nm": 65}, "permittivity_at_633_nm": {"ε1": -11, "ε2": 19}, "dip_in_reflectance": {"wavelength_nm": 420, "reflectance_percent": 48}, "interband_ε2": {"0.5 eV": 33, "0.75 eV": 35, "1 eV": 30, "1.25 eV": 31, "1.5 eV": 24, "2 eV": 17, "3 eV": 14, "5 eV": 8.1}, "plasmonic_quality_−ε1/ε2_at_633_nm": 0.58, "colour_CIELAB": {"L*": 81, "a*": 4, "b*": 7, "C*": 8}, "sunlight_absorbed_by_an_opaque_piece_percent": 36, "daylight_through_a_10_nm_film_percent": 32, "width_of_hyperbolic_range_eV": 0.0, "absorption_of_a_small_sphere_in_water_um2_per_um3": {"400 to 700 nm": 18, "700 to 1350 nm": 4.6}, "mean_interband_ε2_from_800_to_2500_nm": 31}, "structure": {"cell": {"a": 4.261, "c": 5.509}, "sites": [["Mg", "1a", 0, 0, 0], ["Ir", "1b", 0, 0, 0.5], ["Zn", "4h", "1/3", "2/3", 0.2706]], "relaxed_in": "r²SCAN", "starting_structure": "a calculated one from the Alexandria database"}, "ground_state": {"method": "r²SCAN", "program": "dft", "energy_above_hull_meV_per_atom": 66, "magnetic_order": "none"}, "notes_on_the_results": {"notes": ["The free electrons' plasma energy is 6.02 eV (6.5 across c and 4.8 along c). The plasmon is given for light polarised across c, where the crystal conducts best. With the transitions between bands, the lowest plasmon lies at 14.68 eV, where that polarisation's ε₁ rises through zero and ε₂, with the free electrons' part, is 0.92.", "Up to 8 eV, the mean ε₂ of the transitions between bands has a local peak of 15 at 2.7 eV. For light polarised across c, the ε₂ of the transitions between bands is already over 1 at 0.3 eV, the lowest energy that is looked at, so no onset is given. A clear window, in which it stays under 1 just above the plasmon, is looked for only where the plasmon lies under 5 eV.", "At 633 nm, by axis, ε is −15 + 20i across c and −2.7 + 17i along c. Depending on the polarisation, it reflects 71% across c and 55% along c, a contrast of 16 points.", "The absorption of a small sphere of it in water has no strong, clear peak between 0.5 and 5 eV, but rises to 64 μm² per μm³ by 5 eV. The sphere's plasmon needs ε₁ near −3.5 and a small ε₂.", "From 2.10 eV to 2.76 eV, ε₁ is negative for one polarisation and positive for another, and that is the widest of several such stretches. But to count as hyperbolic it has to be larger in size than ε₂ in both, and no such range is 0.05 eV wide. Within that stretch it comes nearest at 2.36 eV, where ε is −6.9 + 10i across c and 9.3 + 15i along c."]}, "run_times": {"this_property": ["r²SCAN single point with independent-particle optics (6 atoms, 800 k-points, 72 bands, k·p interpolation between the k-points): 44 s on 4 vCPUs (AMD EPYC)."]}}